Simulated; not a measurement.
{"subject": "3C-SiC with Bi on 1.56% of the Si sites (7.6×10²⁰ cm⁻³)", "series": ["Dopants on 1.56% of the Si sites of 3C-SiC (7.6×10²⁰ cm⁻³)", "Bi on Si in 3C-SiC"], "host": {"name": "3C-SiC", "space_group": "F-43m", "conventional_vectors_ang": {"a": [4.357, 0.0, 0.0], "b": [0.0, 0.0, 4.357], "c": [0.0, -4.357, 0.0]}, "about": "Its lattice was relaxed beforehand in our DFT code, with r²SCAN.", "conduction_edge_at": "X", "valence_edge_at": "Γ"}, "cell": {"about": "One neutral dopant in a periodic cell with the undoped lattice, so the dopants form an ordered array, all of them substitutional, with no pairs, clusters or compensating defects. It doesn't show whether so much can be dissolved, or how much of it would be active in a real sample. In particular, one neutral dopant can't form a negative DX centre by taking another's electron.", "formula": "Si63C64Bi", "nearest_dopants_apart_ang": 12.3, "vectors_ang": [[0.0, 8.713, 8.713], [8.713, 0.0, 8.713], [8.713, 8.713, 0.0]]}, "structure": {"method": "r²SCAN in VASP 6.6.1 (our patched build), on a k-mesh of 3×3×3, through Γ, with our own optimiser. PBEsol first relaxed 6 starts with no symmetry in a cell of 64 atoms: the dopant on its site, with its neighbours moved out or in, with a bond broken in either of two ways, and shaken. r²SCAN then relaxed the lowest few there, each with the symmetry that it nearly had, and the best once more with no symmetry and a bond stretched. The lowest, and up to three others that might be lower at this concentration, were then relaxed in this cell. A form with less symmetry is taken only if it's lower by about 0.03 eV. In r²SCAN, a dopant whose valence differs from the replaced atom's began with a moment, and unless one is given lost it, or was lower without it. A hybrid's own relaxation, which wasn't run, might trap a carrier that this leaves free.", "site": "Si site, beside 4 C", "point_group": "-43m", "keeps_the_site's_symmetry": true, "dopant's_move_ang": 0.0, "bonds_ang": ["C 2.134", "C 2.134", "C 2.134", "C 2.134"], "the_replaced_atom's_bonds_ang": ["C 1.887", "C 1.887", "C 1.887", "C 1.887"], "atoms_near_the_dopant_ang": ["Bi 0.000 0.000 0.000", "C 1.232 -1.232 -1.232", "C 1.232 1.232 1.232", "C -1.232 -1.232 1.232", "C -1.232 1.232 -1.232", "Si 2.228 2.228 -0.002", "Si -2.228 -2.228 -0.002", "Si 2.228 -0.002 2.228", "Si 0.002 -2.228 2.228", "Si -2.228 -0.002 -2.228", "Si 0.002 2.228 -2.228", "Si -0.002 2.228 2.228", "Si -2.228 0.002 2.228", "Si -2.228 2.228 0.002", "Si -0.002 -2.228 -2.228", "Si 2.228 0.002 -2.228", "Si 2.228 -2.228 0.002", "C 3.266 1.088 -1.088", "C -1.088 -3.267 -1.088", "C 3.266 -1.088 1.088", "C 1.088 -3.267 1.088", "C -1.088 -1.088 -3.267", "C 1.088 1.088 -3.267", "C 1.088 -1.088 3.266", "C 1.088 3.266 -1.088", "C -3.267 -1.088 -1.088", "C -1.088 1.088 3.266", "C -1.088 3.266 1.088", "C -3.267 1.088 1.088"]}, "lattice_strain": {"method": "r²SCAN in VASP 6.6.1 (our patched build): the doped cell's stress, less the undoped cell's and corrected for the plane waves' cutoff and the forces left on its atoms, over the host's stiffness. This is the strain that would free the cell, to first order, averaged over the dopant's orientations. It includes the free carriers' own effect. The bands below are at the undoped lattice, and the gap's further change is the undoped host's under this strain, in r²SCAN.", "known_error": "Against measured lattices, for 17 dopants in Si, Ge, diamond, GaAs, GaSb and two oxides, the median error in the strain over the dopants' density was 0.25 Å³, or 9%, with every sign right, which passed our check. In those oxides, Nb's in SrTiO₃ was 1% too large, and Sn's in In₂O₃ 37% too small. It has no layered host.", "mean_linear_strain_percent": 0.307, "linear_strain_over_the_dopants'_density_ang3": 4.07, "gap's_further_change_eV": 0.006}, "bands": {"method": "Each method is a self-consistent run in VASP 6.6.1 (our patched build) on the structure above, with a Gaussian smearing of 0.08 eV and no spin–orbit coupling. Our own script unfolds its orbitals by projecting them on the host's Bloch states. A doped cell's band edge is where most of the weight of the host's edge state has gone, so the dopant's own states may lie in the gap beyond it. Where the dopant splits degenerate states, an edge or valley is the mean of those that fold onto one k-point of the cell. Changes are from the same cell with no dopant, and an edge's own shift is against the mean potential at the cores of the host's atoms beyond the dopant's neighbours. A share on an atom is that of the weight within all the atoms' spheres. Carriers count as free where over half of their orbital (or 35%, if that gives a whole number of them) lies on the host's few states nearest the edge, or nearly all on its nearest dozen, and the edge itself holds some. Two filled orbitals that share one such state evenly count as one. The plane waves reach 430 eV, with the PAW files Bi_d_GW, C_GW and Si_GW. The undoped host's Fermi surface for that many carriers comes from fine k-meshes of its primitive cell, in the same method, at 0 K, and gives the rigid bands' values. The unfolded band's shift and slope at 2 pairs of k-points then give the values with the dopant, and those with the same carriers in a uniform background in its place. Those points lie away from the array's Bragg planes, on HSE06's surface for the nearest of 0.5, 1, 2 or 3 carriers in the cell. An ordered array also slows an orbital just by mixing in the host's states that it folds nearby, as a random alloy wouldn't. So the slope is divided by that which the same mixture of up to 14 of the nearest would have in the rigid bands. The Fermi level and the edges keep the array's repulsion between those states, except among nearly level ones, whose mean is taken. The optical mass is ne²/ε₀ωp², with ωp unscreened, so a measured plasma edge lies lower by about √ε∞. It has no enhancement by phonons. None of these functionals has the carriers' dynamical screening, which narrows a real doped crystal's gap, and only the hybrid has part of their exchange.", "known_error": "The masses missed our check against measured plasma energies: for 10 pairs of host and dopant, HSE06's median error was 32%, and the meta-GGAs' 19 to 34%. In HSE06, Mo in In₂O₃ got no mass, and counts as a miss. P in Ge was within 1%, Sn in In₂O₃ about 10% too light, C in GaAs 45% too heavy, and Nb in SrTiO₃ 65% too light. Two labs' masses for Al in ZnO themselves differ by a factor of 1.8. The rise of the absorption edge, or of the Fermi level over the valence edge, missed our check: for 10 donors in oxides and GaN, HSE06's was always above the measured one, by a median of 0.24 eV, or 82%, and the meta-GGAs' by 0.23 to 0.29 eV. It had the right order in 39 of the 41 pairs of one lab's samples that differ by over 0.05 eV. The gap's narrowing by carriers missed our check: for Si in β-Ga₂O₃ and Zn in GaAs, HSE06 gave only about 12% of that inferred from measurements, and the meta-GGAs about 5%. In our tests on F in ZnO and Al in Si, a cutoff of 620 eV with finer grids moved the meta-GGAs' change of gap, Fermi level and mass by at most 1%. For Al in 54 atoms of Si, a finer k-mesh moved HSE06's by 3%, 1% and under 1%. The array's shape matters. For 147 dopants in two shapes of cell, scaled to one concentration, r²SCAN's change of gap differed by a median of 0.012 eV (28% of it), and for one in ten by over 0.04 eV, or more than its own size. Between two shapes of cell, for 120 donors and acceptors in r²SCAN, the dopant's effect on the Fermi level differed by a median of 0.006 eV (2% of its depth), and for one in ten by over 0.04 eV (9%). Its effect on the mass differed by under 4% of the mass for nine in ten.", "HSE06, a screened hybrid": {"k_mesh": "2×2×2, through Γ", "spin": "It was run without spin.", "outcome": "Each dopant gives 1 free electron to the host's conduction band, or 7.6×10²⁰ cm⁻³.", "undoped_gap_eV": 2.223, "gap_change_eV": -0.02, "conduction_edge": {"shift_eV": -0.051, "weight_kept_percent": 98, "on_the_dopant_percent": 2.8}, "valence_edge": {"shift_eV": -0.031, "weight_kept_percent": 98, "on_the_dopant_percent": 0.7}, "free_electrons": {"with_the_dopant": {"fermi_level_above_the_conduction_edge_eV": 0.427, "fermi_level_above_the_valence_edge_eV": 2.63, "optical_mass_in_electron_masses": 0.336, "unscreened_plasma_energy_eV": 1.76}, "undoped_in_a_uniform_background": {"gap_change_eV": -0.034, "fermi_level_above_the_conduction_edge_eV": 0.436, "optical_mass_in_electron_masses": 0.331, "unscreened_plasma_energy_eV": 1.77}, "undoped_with_rigid_bands": {"fermi_level_above_the_conduction_edge_eV": 0.431, "optical_mass_in_electron_masses": 0.335, "unscreened_plasma_energy_eV": 1.77, "states_at_the_fermi_level_per_eV_cm3": 2.8e+21}}, "band_at_the_fermi_surface": {"slope_over_the_undoped_band's": 1.0, "at_each_pair_of_k_points": [1.0, 1.0], "with_only_the_seven_nearest_put_down_to_the_array": 1.0, "with_the_array's_own_slowing": 1.0, "weight_kept_percent": 99, "on_the_dopant_percent": 2.8, "mostly_in_its_shell": "d", "on_the_replaced_atom_when_undoped_percent": 1.1}}, "r²SCAN, a meta-GGA": {"k_mesh": "6×6×6, through Γ", "spin": "It was run without spin.", "outcome": "Each dopant gives 1 free electron to the host's conduction band, or 7.6×10²⁰ cm⁻³.", "undoped_gap_eV": 1.72, "gap_change_eV": 0.01, "conduction_edge": {"shift_eV": -0.021, "weight_kept_percent": 98, "on_the_dopant_percent": 2.8}, "valence_edge": {"shift_eV": -0.031, "weight_kept_percent": 98, "on_the_dopant_percent": 0.6}, "free_electrons": {"with_the_dopant": {"fermi_level_above_the_conduction_edge_eV": 0.412, "fermi_level_above_the_valence_edge_eV": 2.142, "optical_mass_in_electron_masses": 0.347, "unscreened_plasma_energy_eV": 1.73}, "undoped_in_a_uniform_background": {"gap_change_eV": -0.006, "fermi_level_above_the_conduction_edge_eV": 0.422, "optical_mass_in_electron_masses": 0.342, "unscreened_plasma_energy_eV": 1.75}, "undoped_with_rigid_bands": {"fermi_level_above_the_conduction_edge_eV": 0.421, "optical_mass_in_electron_masses": 0.343, "unscreened_plasma_energy_eV": 1.74, "states_at_the_fermi_level_per_eV_cm3": 2.9e+21}, "rigid_bands'_change_with_spin_orbit_coupling": {"fermi_level's_depth_eV": 0.0, "optical_mass_percent": 0}}, "band_at_the_fermi_surface": {"slope_over_the_undoped_band's": 0.99, "at_each_pair_of_k_points": [0.98, 0.99], "with_only_the_seven_nearest_put_down_to_the_array": 0.99, "with_the_array's_own_slowing": 0.99, "weight_kept_percent": 99, "on_the_dopant_percent": 2.8, "mostly_in_its_shell": "d", "on_the_replaced_atom_when_undoped_percent": 1.1}}, "TASK, a meta-GGA made for band gaps": {"k_mesh": "6×6×6, through Γ", "spin": "It was run without spin.", "outcome": "Each dopant gives 1 free electron to the host's conduction band, or 7.6×10²⁰ cm⁻³.", "undoped_gap_eV": 1.99, "gap_change_eV": -0.003, "conduction_edge": {"shift_eV": -0.034, "weight_kept_percent": 98, "on_the_dopant_percent": 2.9}, "valence_edge": {"shift_eV": -0.031, "weight_kept_percent": 98, "on_the_dopant_percent": 0.6}, "free_electrons": {"with_the_dopant": {"fermi_level_above_the_conduction_edge_eV": 0.441, "fermi_level_above_the_valence_edge_eV": 2.428, "optical_mass_in_electron_masses": 0.325, "unscreened_plasma_energy_eV": 1.79}, "undoped_in_a_uniform_background": {"gap_change_eV": -0.023, "fermi_level_above_the_conduction_edge_eV": 0.451, "optical_mass_in_electron_masses": 0.32, "unscreened_plasma_energy_eV": 1.8}, "undoped_with_rigid_bands": {"fermi_level_above_the_conduction_edge_eV": 0.45, "optical_mass_in_electron_masses": 0.321, "unscreened_plasma_energy_eV": 1.8, "states_at_the_fermi_level_per_eV_cm3": 2.7e+21}}, "band_at_the_fermi_surface": {"slope_over_the_undoped_band's": 0.99, "at_each_pair_of_k_points": [0.99, 0.99], "with_only_the_seven_nearest_put_down_to_the_array": 0.99, "with_the_array's_own_slowing": 0.99, "weight_kept_percent": 99, "on_the_dopant_percent": 2.8, "mostly_in_its_shell": "d", "on_the_replaced_atom_when_undoped_percent": 1.1}}, "LAK, a meta-GGA made for gaps and bonding": {"k_mesh": "6×6×6, through Γ", "spin": "It was run without spin.", "outcome": "Each dopant gives 1 free electron to the host's conduction band, or 7.6×10²⁰ cm⁻³.", "undoped_gap_eV": 2.134, "gap_change_eV": -0.015, "conduction_edge": {"shift_eV": -0.042, "weight_kept_percent": 99, "on_the_dopant_percent": 2.8}, "valence_edge": {"shift_eV": -0.028, "weight_kept_percent": 98, "on_the_dopant_percent": 0.7}, "free_electrons": {"with_the_dopant": {"fermi_level_above_the_conduction_edge_eV": 0.402, "fermi_level_above_the_valence_edge_eV": 2.522, "optical_mass_in_electron_masses": 0.354, "unscreened_plasma_energy_eV": 1.71}, "undoped_in_a_uniform_background": {"gap_change_eV": -0.025, "fermi_level_above_the_conduction_edge_eV": 0.411, "optical_mass_in_electron_masses": 0.35, "unscreened_plasma_energy_eV": 1.73}, "undoped_with_rigid_bands": {"fermi_level_above_the_conduction_edge_eV": 0.41, "optical_mass_in_electron_masses": 0.351, "unscreened_plasma_energy_eV": 1.72, "states_at_the_fermi_level_per_eV_cm3": 3e+21}}, "band_at_the_fermi_surface": {"slope_over_the_undoped_band's": 0.99, "at_each_pair_of_k_points": [0.99, 0.99], "with_only_the_seven_nearest_put_down_to_the_array": 0.99, "with_the_array's_own_slowing": 0.99, "weight_kept_percent": 99, "on_the_dopant_percent": 2.8, "mostly_in_its_shell": "d", "on_the_replaced_atom_when_undoped_percent": 1.2}}, "agreement": "The methods agree on the number of free carriers. At the undoped lattice the gap narrows in HSE06 and LAK, and widens in r²SCAN, and changes by no more than 0.01 eV in TASK. Against the rigid bands', the optical mass changes by no more than 8% in HSE06, r²SCAN, TASK and LAK."}, "run_times": ["PBEsol relaxation of a doped cell in VASP, 6 runs (64 atoms): 138 to 316 s each on 8 vCPUs (AMD EPYC).", "r²SCAN relaxation of a doped cell in VASP, 2 runs (64 to 128 atoms): 486 to 2,257 s each on 16 vCPUs (AMD EPYC).", "r²SCAN relaxation of a doped cell in VASP (64 atoms): 961 s on 32 vCPUs (AMD EPYC).", "r²SCAN bands of the doped cell in VASP (128 atoms): 1,418 s on 32 vCPUs (Intel Xeon).", "r²SCAN stress of the doped cell in VASP (128 atoms): 1,727 s on 32 vCPUs (AMD EPYC).", "r²SCAN stress of the undoped cell in VASP (128 atoms): 2,043 s on 32 vCPUs (AMD EPYC).", "r²SCAN bands of the undoped cell in VASP (128 atoms): 994 s on 32 vCPUs (Intel Xeon).", "r²SCAN bands of the undoped cell with carriers in a uniform background in VASP (128 atoms): 1,237 s on 32 vCPUs (AMD EPYC).", "TASK bands of the doped cell in VASP (128 atoms): 1,956 s on 32 vCPUs (AMD EPYC).", "TASK bands of the undoped cell in VASP (128 atoms): 1,494 s on 32 vCPUs (AMD EPYC).", "TASK bands of the undoped cell with carriers in a uniform background in VASP (128 atoms): 1,026 s on 32 vCPUs (AMD EPYC).", "LAK bands of the doped cell in VASP (128 atoms): 1,020 s on 32 vCPUs (AMD EPYC).", "LAK bands of the undoped cell in VASP (128 atoms): 1,757 s on 32 vCPUs (AMD EPYC).", "LAK bands of the undoped cell with carriers in a uniform background in VASP (128 atoms): 1,319 s on 32 vCPUs (AMD EPYC).", "HSE06 bands of the doped cell in VASP (128 atoms): 10,555 s on 32 vCPUs (Intel Xeon).", "HSE06 bands of the undoped cell in VASP (128 atoms): 10,121 s on 32 vCPUs (AMD EPYC).", "HSE06 bands of the undoped cell with carriers in a uniform background in VASP (128 atoms): 8,777 s on 32 vCPUs (AMD EPYC)."]}